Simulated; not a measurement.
{"property": "core-level binding energies and their shifts (XPS)", "surface": "bare W(110)", "species": "Zr(NMe2)4 (tetrakis(dimethylamido)zirconium), adsorbed whole. 3 of its N are each bonded to 1 W of the surface.", "structure_from": "r²SCAN+rVV10 in our DFT code relaxed it, after a search with a learned potential. It's the lowest structure found in which the adsorbate stays whole, but the search also met a lower product of a reaction. In that functional it lies at -4.16 eV from the clean slab and the free adsorbate.", "series": ["Core levels after adsorption of compounds of Zr on bare W(110), changing the ligands", "Core levels after adsorption of the compounds M(NMe2)4 on bare W(110), changing the central atom M", "Core levels after adsorption of Zr(NMe2)4 on the close-packed faces of bare metals, changing the metal", "Core levels after adsorption of Zr(NMe2)4 on the metals, nitrides and oxides that meet in selective deposition, changing the surface"], "slab": "The slab was cut from the bulk crystal, with 4 atomic layers. The lowest 2 are held at the bulk's places. Here its cell has 64 W, Zr, 8 C, 4 N and 24 H in all, on 1.13 nm², which makes 0.88 of the added species per nm².", "definition": "A binding energy is the energy that takes one electron out of that atom's core shell, with the other electrons relaxed and the nuclei held, as in the main line of an X-ray photoelectron spectrum (XPS). It counts from the Fermi level. For a shift from a gas, the clean face's work function is added. A shift is this line less the other, so that a positive one is a higher binding energy. Its initial-state part is the change in the depth of the shell's Kohn–Sham level without a hole, and its final-state part is the rest, which is negative where the hole is better screened. Satellites, multiplets and vibrations are left out.", "method": "Plane-wave PAW DFT in VASP 6.6.1, in r²SCAN, RPBE and PBEsol, all on that one structure, with a cutoff of 450 eV, real-space projectors, Gaussian smearing of 0.15 eV, a Γ-centred 3×3 mesh, and the Coulomb kernel cut off across the vacuum. The PAW files are W_sv_GW, Zr_sv, C, N_GW and H. Each energy is the difference of two self-consistent total energies, with and without the hole (ΔSCF). The hole is spherical and has no spin, and the rest of the core is frozen. The runs have no spin. The electron goes to the Fermi level. Our own classical correction, for a charge and its mirror image with the calculated dipole, takes out the repulsion of the hole's periodic images. Charges are Bader's, from critic2, and count the hole's own. They're only a rough guide to a shift, since a hole makes its atom's basin swell, and the border between two atoms of one element moves easily. So a species' gain of Bader electrons overstates what the hole draws from the slab, most of all where its atom is bonded to the surface. A bond here is a distance within about 0.4 Å of the sum of two covalent radii.", "scale": "The calculation gives only differences, so each functional is made to match one measured line of each element, which no shift depends on: Zr 3d5/2 at 178.8 eV from the Fermi level in zirconium (as given by the X-Ray Data Booklet); N 1s at 405.52 eV in NH3 gas (as given by Jana and Herbert, 2023); C 1s at 290.84 eV in CH4 gas (as given by Wang and Chong, 2025); W 4f7/2 at 31.4 eV from the Fermi level in tungsten (as given by the X-Ray Data Booklet).", "known_errors": "Our lab check was on faces of metals, clean and with atoms or small molecules. r²SCAN missed 19 measured shifts of the substrate's own top atoms by 0.07 eV on average, or 20% of their mean size (RPBE by 0.06 eV and PBEsol by 0.06 eV), and by 0.1 at most, and had the right sign in 15 of the 15 of 0.2 eV or more. It missed 34 binding energies by 0.20 eV on average, or 0.05% (RPBE by 0.26 eV and PBEsol by 0.27 eV), and by 0.7 at most. In a change of those from one species or surface to another it missed by 0.29 eV, or 23% of the changes' mean size. That met our own marks. It had no case like this one, with such a species on this sort of substrate, so these values' errors may be larger. A transition metal's own line in a compound is less sure: r²SCAN missed 6 measured shifts of Ti, Cr, Fe and Co between gases by 0.45 eV on average, or 18% (HSE06 by 0.30 eV). The scale of Zr is set in a metallic crystal, and carries over to other materials less well. On such scales r²SCAN's binding energies of gases were off from measurements by -0.1 to +0.1 eV for Sn, -1.2 to -0.3 eV for Ti, -1.1 to -0.3 eV for Cr, +0.3 to +0.4 eV for Fe and +0.2 to +0.9 eV for Co (at most 0.3%), and no other element was tested. A distance between such a line and another element's has that error too, and shifts between like compounds should be surer. On the molecules by which we chose the PAW files, r²SCAN's shifts differed on average from those of all-electron PySCF, whose whole core relaxes, by 0.05 eV for Zr (2%; 4 molecules; 0.05 eV in the final-state part alone), 0.04 eV for N (1%; 8 molecules; 0.02 eV in the final-state part alone), 0.05 eV for C (1%; 10 molecules; 0.03 eV in the final-state part alone) and 0.07 eV for W (1%; 4 molecules; 0.03 eV in the final-state part alone). In tests on Al, Cu or Ru, a line moved by 0.02 eV on average and 0.07 at most with the holes twice as far apart, at the same coverage (6 holes, in PBEsol); by 0.01 eV on average and 0.02 at most with a finer k-mesh (6 holes, in PBEsol); by 0.04 eV on average and 0.14 at most with a cutoff of 600 eV and exact projectors (6 holes, in r²SCAN). At the top of a tall species the holes' distance moved one by 0.11 eV. No thicker slab of a metal was tested. No shift of a surface species from a free molecule was checked against measurements, and such a one also has the error of the face's vacuum level. The lines are for this coverage, and include the field of the species in the other cells. In three PBEsol tests outside metals, a quarter of the coverage moved a line by 0.14 to 0.37 eV, or 14 to 27% of the species' change to the vacuum level. A line also depends on its structure: bonds 0.02 Å shorter moved one molecule's Hf 4f by 0.22 eV.", "substrate": {"about": "Its own lines are of a hole in a supercell of 64 atoms of the bulk crystal, at the slab's calculated lattice. The scales' crystals have lattices of their own, so even a pure metal's line can differ a little from the one that sets its scale.", "binding_energy_eV": {"W 4f7/2": {"r²SCAN": 31.39, "RPBE": 31.39, "PBEsol": 31.39}}, "clean_face's_work_function_eV": {"r²SCAN": 4.92, "RPBE": 4.68, "PBEsol": 4.92}, "work_function_with_the_species_in_r²SCAN_eV": 3.12}, "lines": [{"line": "Zr 3d5/2", "atom": "Zr1", "which_is": "Zr in Zr(NMe2)4, bonded to 4 N", "atoms_like_it_with_itself": 1, "bond_lengths_ang": {"N": [2.09, 2.18, 2.18, 2.21]}, "height_over_the_clean_face's_outermost_heavy_atom_ang": 2.7, "binding_energy_eV": {"r²SCAN": 179.76, "RPBE": 179.66, "PBEsol": 179.59}, "shifts": [{"from": "free Zr(NMe2)4's Zr bonded to 4 N", "eV": {"r²SCAN": -0.55, "RPBE": -0.69, "PBEsol": -0.43}, "initial-state_part_in_r²SCAN_eV": 2.06, "final-state_part_in_r²SCAN_eV": -2.61}], "in_r²SCAN": {"bader_charge_without_and_with_the_hole_e": [2.12, 1.77], "species'_gain_of_bader_electrons_with_the_hole": 1.09, "correction_for_the_hole's_images_already_included_eV": 0.0}}, {"line": "N 1s", "atom": "N2", "which_is": "N in Zr(NMe2)4, bonded to 2 C and Zr, and to W of the surface", "atoms_like_it_with_itself": 3, "bond_lengths_ang": {"C": [1.47, 1.47], "Zr": [2.18], "surface W": [2.3]}, "height_over_the_clean_face's_outermost_heavy_atom_ang": 2.4, "binding_energy_eV": {"r²SCAN": 398.64, "RPBE": 398.66, "PBEsol": 398.8}, "shifts": [{"from": "free Zr(NMe2)4's N bonded to 2 C and Zr", "eV": {"r²SCAN": 0.71, "RPBE": 0.55, "PBEsol": 0.71}, "initial-state_part_in_r²SCAN_eV": 2.81, "final-state_part_in_r²SCAN_eV": -2.1}], "in_r²SCAN": {"bader_charge_without_and_with_the_hole_e": [-1.29, -1.23], "species'_gain_of_bader_electrons_with_the_hole": 0.61, "range_of_the_like_atoms'_initial-state_shifts_from_this_one_eV": [0.0, 0.19], "correction_for_the_hole's_images_already_included_eV": -0.01}}, {"line": "C 1s", "atom": "C3", "which_is": "C in Zr(NMe2)4, bonded to 3 H and N", "atoms_like_it_with_itself": 8, "bond_lengths_ang": {"H": [1.09, 1.1, 1.11], "N": [1.47]}, "height_over_the_clean_face's_outermost_heavy_atom_ang": 2.9, "binding_energy_eV": {"r²SCAN": 285.55, "RPBE": 285.49, "PBEsol": 285.46}, "shifts": [{"from": "free Zr(NMe2)4's C bonded to 3 H and N (the mean of 8 such atoms, at 290.89 eV in r²SCAN, which lie from 290.81 to 290.98)", "eV": {"r²SCAN": -0.43, "RPBE": -0.64, "PBEsol": -0.49}, "initial-state_part_in_r²SCAN_eV": 2.01, "final-state_part_in_r²SCAN_eV": -2.44}], "in_r²SCAN": {"bader_charge_without_and_with_the_hole_e": [0.27, -0.81], "species'_gain_of_bader_electrons_with_the_hole": 0.58, "range_of_the_like_atoms'_initial-state_shifts_from_this_one_eV": [-0.27, 0.21], "correction_for_the_hole's_images_already_included_eV": -0.01}}, {"line": "N 1s", "atom": "N4", "which_is": "N in Zr(NMe2)4, bonded to 2 C and Zr", "atoms_like_it_with_itself": 1, "bond_lengths_ang": {"C": [1.44, 1.45], "Zr": [2.09]}, "height_over_the_clean_face's_outermost_heavy_atom_ang": 4.7, "doubt": "With a hole in every cell the work function is under 2 eV, so the species probably draws too many electrons. In one such test, putting the holes twice as far apart cut those by 30%, and the line by 0.11 eV. The hole draws much of an electron from the slab, although it lies over 4 Å above the surface. That state may be weak in a spectrum, whose main line would then lie higher.", "binding_energy_eV": {"r²SCAN": 398.17, "RPBE": 398.11, "PBEsol": 398.26}, "shifts": [{"from": "free Zr(NMe2)4's N bonded to 2 C and Zr", "eV": {"r²SCAN": 0.24, "RPBE": 0.0, "PBEsol": 0.17}, "initial-state_part_in_r²SCAN_eV": 1.82, "final-state_part_in_r²SCAN_eV": -1.58}], "in_r²SCAN": {"bader_charge_without_and_with_the_hole_e": [-1.27, -1.2], "species'_gain_of_bader_electrons_with_the_hole": 0.77, "correction_for_the_hole's_images_already_included_eV": -0.11}}, {"line": "W 4f7/2", "atom": "W5", "which_is": "surface W bonded to 10 W, and to N of the species", "atoms_like_it_with_itself": 3, "bond_lengths_ang": {"W": "2.74 to 3.25", "species N": [2.3]}, "height_over_the_clean_face's_outermost_heavy_atom_ang": 0.2, "binding_energy_eV": {"r²SCAN": 31.27, "RPBE": 31.27, "PBEsol": 31.29}, "shifts": [{"from": "the substrate's own line", "eV": {"r²SCAN": -0.12, "RPBE": -0.12, "PBEsol": -0.1}, "initial-state_part_in_r²SCAN_eV": 0.01, "final-state_part_in_r²SCAN_eV": -0.13}], "in_r²SCAN": {"bader_charge_without_and_with_the_hole_e": [0.17, -0.43], "range_of_the_like_atoms'_initial-state_shifts_from_this_one_eV": [-0.11, 0.0], "correction_for_the_hole's_images_already_included_eV": 0.0}}], "agreement_of_the_functionals": {"shifts_whose_sign_they_agree_on": 4, "shifts_whose_sign_they_disagree_on": 0, "other_shifts_within_0.1_eV_of_zero_in_one_or_more": 1, "their_mean_span": "0.18 eV, or 43% of the shifts' mean size"}, "clean_face's_top_atoms'_binding_energies_in_r²SCAN_eV": ["W bonded to 10 W, 0.0 Å deep: 31.16", "W bonded to 14 W, 2.2 Å deep: 31.40"], "structure": {"about": "In Å, with z along the outward normal. The atoms with lines are numbered, and the rest of the species and the slab's nearest atoms follow.", "cell_ang": [[10.951, 0.0, 0.0], [-3.65, 10.325, 0.0], [0.0, 0.0, 24.0]], "atoms": ["Zr1 0.00 0.00 0.00", "N2 0.29 2.14 -0.27", "C3 -3.11 -0.28 0.23", "N4 0.31 -0.23 2.06", "W5 0.37 1.73 -2.53", "C 3.07 -0.74 0.04", "N 1.78 -1.26 -0.39", "C 1.72 -2.65 0.03", "H 3.28 -0.95 1.10", "H 3.91 -1.27 -0.50", "H 3.17 0.32 -0.13", "H 2.50 -3.27 -0.51", "H 0.75 -3.10 -0.14", "H 1.99 -2.78 1.09", "C -0.76 0.53 2.67", "C 1.13 -0.82 3.08", "H -0.39 1.35 3.30", "H -1.42 1.00 1.91", "H -1.42 -0.10 3.29", "H 1.94 -1.40 2.64", "H 0.55 -1.50 3.73", "H 1.58 -0.06 3.74", "C 1.54 2.64 0.33", "C -0.77 3.02 0.23", "H 2.41 2.08 -0.03", "H 1.50 2.57 1.43", "H 1.71 3.69 0.05", "H -1.76 2.65 -0.02", "H -0.69 3.15 1.32", "H -0.69 4.04 -0.21", "C -1.98 -2.33 0.33", "N -1.93 -0.98 -0.27", "H -1.16 -2.95 -0.02", "H -1.93 -2.26 1.43", "H -2.91 -2.84 0.05", "H -3.09 0.78 -0.03", "H -4.04 -0.69 -0.21", "H -3.20 -0.39 1.32", "W 2.17 -3.50 -2.71", "W 4.02 -0.88 -2.71", "W 1.25 -0.88 -2.56", "W -1.51 -0.92 -2.53", "W 6.71 -0.89 -2.72", "W -0.58 4.30 -2.72", "W 3.11 1.73 -2.74", "W -2.39 1.69 -2.73", "W 1.25 2.99 -4.86", "W -0.55 0.39 -4.84", "W -4.24 6.82 -2.74", "W 2.17 4.30 -2.72", "W 3.98 6.85 -2.72", "W 2.15 0.42 -4.85", "W -1.47 2.97 -4.85", "W 1.25 6.86 -2.70", "W 5.83 1.71 -2.71", "W -3.32 4.26 -2.71"]}, "run_times": ["the ground state of a slab in VASP, in PBEsol and then RPBE and then r²SCAN (101 atoms): 7,593 s on 16 vCPUs (Intel Xeon).", "a core hole of a slab in VASP, in PBEsol and then RPBE and then r²SCAN, 5 runs (101 atoms): 5,579 to 8,867 s each on 16 vCPUs (AMD EPYC, Intel Xeon)."]}